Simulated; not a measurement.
{"formula": "C6H8ClNO2", "space_group": "P-1", "property": "orbital make-up of the electronic states", "method": {"name": "r²SCAN+rVV10, with Löwdin's projections of the states", "program": "our DFT code", "known_error": "In our tests on 61 crystals, our DFT code and VASP agreed within 0.05 eV on a centre and 1 point on a share nine times in ten, but another choice of orbitals often changes a share by 10 to 60% of itself, and typically moves a centre by 0.1 eV, or by 0.3 for an early metal's d and 0.7 for a metal's p."}, "notes": ["Our DFT code projects the states on free atoms' orbitals, made orthogonal by Löwdin's method, and our own script averages over energy, so counts and shares are approximate.", "A shell's centre is the mean energy of the middle 80% of its filled states, over all its element's atoms, and its marks are the means around their 10% and 90% points. Its count includes its share of the bonds, so a formally empty shell has one too.", "Energies are from the valence-band top, and states are counted down to −12 eV. A shell may have gaps between its marks, so its centre is a mean and needn't be a level. Weight in a distant band can pull a mark far out, and the centre too.", "The shares of the highest filled and the lowest empty state are means over any states that are degenerate with them. Those within 0.3 eV can differ, since a flatter band nearby can outweigh that state.", "The rest of the states lies in shells that aren't named, such as most elements' outer s, or in no orbital, as between the atoms.", "The remaining notes are on the crystal's structure and ground state.", "In a crystal of molecules, the gap in r²SCAN+rVV10 was typically 35 to 45% narrower than by G₀W₀ in our tests."], "caution": "Some of these results are doubtful; see the notes after them.", "structure": {"cell": {"a": 6.612, "b": 7.001, "c": 7.927, "alpha": 74.26, "beta": 68.51, "gamma": 85.46}, "sites": [["C", "2i", 0.2028, 0.3814, 0.3431], ["C", "2i", 0.2258, 0.2792, 0.1941], ["C", "2i", 0.2292, 0.9732, 0.1196], ["C", "2i", 0.2493, 0.3826, 0.0102], ["C", "2i", 0.2526, 0.0703, 0.9372], ["C", "2i", 0.2635, 0.2765, 0.8813], ["H", "2i", 0.0571, 0.4716, 0.3598], ["H", "2i", 0.2065, 0.0071, 0.3742], ["H", "2i", 0.2182, 0.8141, 0.1756], ["H", "2i", 0.2627, 0.986, 0.8383], ["H", "2i", 0.2731, 0.6404, 0.836], ["H", "2i", 0.2813, 0.3562, 0.7386], ["H", "2i", 0.3277, 0.2101, 0.5123], ["H", "2i", 0.342, 0.4834, 0.2964], ["O", "2i", 0.1795, 0.2447, 0.5158], ["O", "2i", 0.2556, 0.581, 0.9708], ["N", "2i", 0.2179, 0.0812, 0.2393], ["Cl", "2i", 0.3257, 0.7609, 0.5666]], "relaxed_in": "r²SCAN+rVV10", "starting_structure": "a measured one from the Crystallography Open Database"}, "values": {"filled_shells": {"C 2p": {"electrons_per_atom": 2.6, "centre_eV": -5.39, "lower_mark_eV": -9.5, "upper_mark_eV": -1.3}, "H 1s": {"electrons_per_atom": 0.6, "centre_eV": -6.17, "lower_mark_eV": -10.3, "upper_mark_eV": -2.7}, "O 2p": {"electrons_per_atom": 4.7, "centre_eV": -4.33, "lower_mark_eV": -8.7, "upper_mark_eV": -1.0}, "N 2p": {"electrons_per_atom": 3.5, "centre_eV": -7.09, "lower_mark_eV": -11.2, "upper_mark_eV": -3.0}, "Cl 3p": {"electrons_per_atom": 5.7, "centre_eV": -1.01, "lower_mark_eV": -1.8, "upper_mark_eV": -0.6}}, "shares_within_0.3_eV_of_the_valence_band_top_percent": {"C 2p": 66, "O 2p": 26, "H 1s": 3, "Cl 3p": 3, "the rest": 1}, "shares_within_0.3_eV_of_the_conduction_band_bottom_percent": {"C 2p": 70, "N 2p": 21, "H 1s": 3, "O 2p": 1, "the rest": 4}, "shares_of_the_highest_filled_state_percent": {"C 2p": 70, "O 2p": 23, "H 1s": 4, "Cl 3p": 1, "the rest": 1}, "shares_of_the_lowest_empty_state_percent": {"C 2p": 71, "N 2p": 20, "H 1s": 3, "O 2p": 1, "the rest": 5}}, "ground_state": {"method": "r²SCAN+rVV10", "program": "our DFT code", "energy_above_hull_meV_per_atom": 207, "magnetic_order": "none"}, "notes_on_the_results": {"notes": ["What a shell has below the lowest energy that is counted, as in the 2s bands of N, O and F, is left out, so its count can be short. That limit may run through a band here, so the marks and centres of H 1s and N 2p may depend on it.", "The remaining notes are on the crystal's structure and ground state.", "Its volume ends 6% smaller than in the measured structure from which it began. The calculation leaves out thermal and zero-point expansion."]}, "run_times": {"this_property": ["Our DFT code, r²SCAN+rVV10 single point with density of states (36 atoms, 4×4×4 k-mesh, 648-point k-mesh for the density of states): 54 s on 16 vCPUs (AMD EPYC)."]}}